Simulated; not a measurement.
{"formula": "LaCe2CuN4", "space_group": "Cmcm", "property": "band gap", "method": {"name": "HSE06, without phonons or spin–orbit coupling, but for the values that name the coupling", "program": "dft", "known_error": "In our three tests on gaps that end in an empty f level, HSE06 without spin–orbit coupling lay 0 to 1.1 eV above the measured optical gap."}, "notes": ["Coordinates of k are in the reciprocal axes of the conventional cell."], "structure": {"cell": {"a": 3.552, "b": 11.579, "c": 11.674}, "sites": [["La", "4c", 0, 0.102, 0.25], ["Ce", "8f", 0, 0.3682, 0.0573], ["Cu", "4c", 0, 0.8371, 0.25], ["N", "4a", 0, 0, 0], ["N", "4c", 0, 0.4464, 0.25], ["N", "8f", 0, 0.2645, 0.6129]], "relaxed_in": "r²SCAN", "starting_structure": "a calculated one from the Alexandria database"}, "values": {"band_gap_eV": 1.84, "gap_type": "direct", "valence_top_at": "zone-boundary point k = (0, 1, 0)", "conduction_bottom_at": "zone-boundary point k = (0, 1, 0)", "least_direct_gap_eV": 1.84, "band_gap_with_spin_orbit_eV": 1.79}, "ground_state": {"method": "r²SCAN", "program": "dft", "energy_above_hull_meV_per_atom": 0, "band_gap_eV": 1.25, "magnetic_order": "none"}, "notes_on_the_results": {"notes": ["The gap with spin–orbit coupling is HSE06's, less the 0.05 eV that the coupling takes from the gap in r²SCAN on this structure."]}, "run_times": {"this_property": ["HSE06 single point with band energies (16 atoms, 96 k-points, bands at 3 k-points): 8.4 min on 16 vCPUs (Intel Xeon).", "r²SCAN+SOC single point with band energies (16 atoms, 48 k-points, with a search for the band edges over many further k-points): 18 s on 16 vCPUs (AMD EPYC).", "Together these used 2.3 vCPU-hours.", "Of these, the runs added for a study of the band edges with spin–orbit coupling (methods run: r²SCAN+SOC) used 4.8 vCPU-minutes.", "A calculation may also rest on runs that weren't added for it."]}}